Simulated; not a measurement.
{"formula": "LaFeGe2", "space_group": "Cmmm", "property": "magnetocrystalline anisotropy and orbital moments", "method": {"name": "r²SCAN with spin–orbit coupling, in the projected form, by second variation, summed by tetrahedra", "program": "dft", "known_error": "On 20 ferromagnetic metals in our tests, given their measured structures and orders, it had the measured easy direction for 16 and the anisotropy constant within a factor of two for 10, but another order can reverse its sign. r²SCAN has no unique form for spins that can tilt. On 60 random magnets with small cells, in the DFT code but with smearing, older PAW data and coarser k-meshes, the spin–orbit part in its multicollinear form, which we trust less, differed from the projected form's by a median of 21%, and had the other sign for 6. In the projected form, second variation came within 10% of self-consistent runs for 56 of the 58 of those that had both."}, "notes": ["The anisotropy is for 0 K, and includes the dipolar energy. We haven't tested the orbital moments against measurements.", "The remaining notes are on the crystal's structure and ground state.", "r²SCAN puts the magnetic metals Cr, Fe and Co too low in energy beside many of their compounds, so one that has been made can seem unstable, most of all where that element is among its competing phases.", "r²SCAN can give a metal moments that are too large, or that the real one lacks, and can choose the wrong order."], "structure": {"cell": {"a": 4.267, "b": 17.389, "c": 4.369}, "sites": [["La", "4i", 0, 0.3537, 0], ["Fe", "4j", 0, 0.0708, 0.5], ["Ge", "2a", 0, 0, 0], ["Ge", "2c", 0.5, 0, 0.5], ["Ge", "4j", 0, 0.2075, 0.5]], "relaxed_in": "r²SCAN", "starting_structure": "a calculated one from the Alexandria database"}, "values": {"anisotropy_constant_MJ_per_m3": 0.24, "anisotropy_energy_meV_per_magnetic_atom": 0.12, "easy_axis": "c", "hard_axis": "[2 −1 0]", "direction_is_clear_of_the_k_point_error": true, "orbital_moments_μB": {"spins along c": {"Fe": 0.074}, "spins along [1 0.12 0]": {"Fe": 0.076}}}, "ground_state": {"method": "r²SCAN", "program": "dft", "energy_above_hull_meV_per_atom": 59, "magnetic_order": "antiferromagnetic"}, "notes_on_the_results": {"notes": ["In the calculated order, spins are opposed in all of the Fe–Fe pairs at 2.46 Å. The real crystal's pattern can be another.", "Spin–orbit coupling is added to the collinear state by second variation. In r²SCAN the spin moments within atomic spheres are Fe ±2.46 μB.", "The easiest direction is c. Spins along [1 0.12 0] cost 0.123 meV per magnetic atom more, and along [2 −1 0], the hardest, 0.226. The barrier between the first two is K = 0.243 MJ/m³, to within about 0.016 from the k-points and how they are summed. The order has less symmetry than the crystal, and this is for the domain whose spins are reversed by the shortest step along [1 −1 0] and kept by that along [110].", "In meV per magnetic atom, the energy along [1 0.12 0] less that along c is made of +0.119 from spin–orbit coupling in second variation with smearing, −0.002 from removing the smearing and +0.006 from the dipolar fields between the atoms (without a sample's shape). Half the change in each element's spin–orbit energy is La +0.034, Fe +0.095, Ge −0.015. That splits what two elements cause together equally between them, and would add up to the first part if second order were exact.", "Orbital moments are means over a site's atoms, projected on orthogonalised (Löwdin) atomic orbitals, in second variation, and positive where parallel to the atom's spin.", "The dipolar part is summed over the spin density of the run without spin–orbit coupling. It leaves out each atom's field on itself, taking an atom to be all the points that lie nearest to it. With touching spheres as the atoms, it would be +0.008 meV per magnetic atom, in place of +0.006.", "In its projected form, r²SCAN sees the spin density only along the direction that is being tested, so a tilt of the spins away from that direction has no exchange field.", "The finest k-mesh has 1,176 points. The directions' energies are summed on it by tetrahedra, which have no smearing but converge more slowly with the k-mesh. The density, the spin and orbital moments and the elements' shares have a Gaussian smearing of 0.1 eV. The PAW data and the cutoff, of 561 eV, are the defaults of the DFT code."]}, "run_times": {"this_property": ["r²SCAN single point (16 atoms, 147 k-points, spin-polarised): 31 s on 8 vCPUs (Intel Xeon).", "NumPy and SciPy, dipolar sum over the spin density: 6 s on 8 vCPUs (Intel Xeon).", "r²SCAN single point with force-theorem magnetic anisotropy, continued from the converged state (16 atoms, 147 k-points, 1,176-point k-mesh for the non-self-consistent bands, spin-polarised): 11 min on 8 vCPUs (Intel Xeon).", "Together these used 95 vCPU-minutes."]}}